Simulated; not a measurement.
{"formula": "Cu6SnWS8", "space_group": "F-43m", "property": "point defect", "of": {"defect": "Al on Sn's site"}, "method": {"name": "DD-RSH-CAM supercell at one k-point, with the atoms held where r²SCAN left them after a search in PBEsol, and corrected for its size", "program": "VASP 6.6.1, with our DFT code for the band gap and the permittivities, and pydefect 0.10.1 for the correction", "known_error": "Four deep acceptors' levels were 0.4 to 1.2 eV deeper than measured."}, "notes": ["Charges from +1 to −1 were calculated, in a supercell of 64 atoms whose images lie 10.8 Å apart. There, at one mean-value k-point, away from Γ, VASP relaxed seven defect structures with PBEsol, and then, with r²SCAN, the best at each charge that the defect held. A relaxation stops, often at its first step in the second functional, once it is predicted to gain under 4 meV more in the first or 8 meV in the second, and that gain is counted. One that runs out of steps may have up to 50 meV left. The size correction (after Kumagai and Oba) uses a static permittivity of 8.4.", "Only the nearest neighbours are listed, so longer bonds may be left out.", "The remaining notes are on the crystal's structure and ground state.", "r²SCAN puts Cu's and Ag's filled d levels too high, so such a compound's gap is typically 0.6 to 1.1 eV too narrow, and can close."], "caution": "Some of these results are doubtful; see the notes after them.", "values": {"host_band_gap_eV": 2.18, "stable_charges": [0, -1], "further_charges_may_be_stable": true, "transition_levels": [{"charges": "0/-1", "above_valence_band_eV": null, "below_conduction_band_eV": null}]}, "structure": {"cell": {"a": 10.808}, "sites": [["Cu", "24f", 0.2515, 0, 0], ["Sn", "4c", 0.25, 0.25, 0.25], ["W", "4a", 0, 0, 0], ["S", "16e", 0.3803, 0.3803, 0.3803], ["S", "16e", 0.8795, 0.8795, 0.8795]], "relaxed_in": "r²SCAN", "starting_structure": "a calculated one from the Materials Cloud three-dimensional crystals database, as copied in the data set Massive Atomic Diversity"}, "ground_state": {"method": "r²SCAN", "program": "our DFT code", "energy_above_hull_meV_per_atom": 0, "magnetic_order": "none"}, "notes_on_the_results": {"notes": ["VASP then ran DD-RSH-CAM on two of the defect's structures and on the perfect cell, with the atoms held. Those are the states that were stable in r²SCAN or might become so, and the hybrid hasn't tested any other charge. The valence-band top is the perfect cell's highest level, moved by r²SCAN's step from its k-point to the true top, and the gap of 2.2 eV is DD-RSH-CAM's by our DFT code. These values leave out spin–orbit coupling, which narrows the ground state's gap by 0.03 eV. DD-RSH-CAM's share of exact exchange falls from 100% at short range to 14% at long range, which is the inverse of the crystal's electronic permittivity, and is half way between at 0.4 Å. Where a band edge is made of d levels whose shell isn't full, DD-RSH-CAM's gap can be far too wide: by 1 to 3 eV in the monoxides from MnO to NiO (Liu et al., 2020, J. Phys.: Condens. Matter 32, 015502). In our tests it is 0.7 eV too wide in TiO₂, whose shell is empty, and in LiCoO₂, whose cobalt has no moment, it is 6.5 eV where HSE06 gives 4.2. In our tests DD-RSH-CAM gives Cu₂O its measured gap, but makes those of CuCl, CuBr and CuI 0.5 to 0.8 eV too wide.", "As the Fermi level rises through the gap, the defect's charge goes from 0 to −1. (0/−1) isn't settled: at a charge of 0, no state was found that holds its hole, but with a calculated band mass of 1.6 free-electron masses that would be bound too tightly for a hydrogen-like model. It isn't known whether the defect can turn positive.", "Counting from the valence-band top, the study from r²SCAN's energies, in HSE06's gap of 1.6 eV, has (0/−1) not settled.", "At a charge of −1, it has 4 S at 2.27 Å, where Sn had 4 S at 2.44 Å.", "In DD-RSH-CAM some of the charge is in a band at a charge of 0, so that state is left out.", "These further numbers aren't settled. A state at a charge of 0 isn't counted, since some of the charge is in a band. If it is counted, then by DD-RSH-CAM's own states, at 0 and −1, (0/−1) lies 0.44 eV above the valence-band top. The energy of so spread a hole depends on the cell. At its one k-point, the perfect crystal's highest filled level lies 0.08 eV below the valence-band top, and the hole gains up to 0.23 eV by exchange with itself.", "The remaining notes are on the crystal's structure and ground state.", "Learned potentials relaxed some other structures of this formula and put them higher, and DFT didn't calculate them, so one may still be lower."]}, "run_times": {"this_property": ["Our DFT code, r²SCAN DFPT permittivity and Born charges with their ground state (16 atoms, 5×5×5 k-mesh, further k-points of its own for the field's response): 37 s on 16 vCPUs (AMD EPYC).", "Our DFT code, RPA@r²SCAN dielectric matrix at one q-point with its ground state (16 atoms, 1 k-point, 1,317 empty bands, 150 eV screening cutoff): 26 s on 16 vCPUs (AMD EPYC).", "Our DFT code, DD-RSH-CAM single point (16 atoms, 4×4×4 k-mesh): 72 s on 16 vCPUs (AMD EPYC).", "Our DFT code, r²SCAN single point (16 atoms, 3×3×3 k-mesh): 11 s on 4 vCPUs (AMD EPYC).", "Our DFT code, HSE06 single point (16 atoms, 4×4×4 k-mesh): 38 s on 16 vCPUs (AMD EPYC).", "Our DFT code, r²SCAN single point with band energies (16 atoms, 4×4×4 k-mesh, bands at 4 k-points): 13 s on 4 vCPUs (AMD EPYC).", "Our DFT code, r²SCAN DFPT Γ-point phonons, permittivity and Born charges with their ground state (16 atoms, 5×5×5 k-mesh, further k-points of its own for the field's response): 98 s on 16 vCPUs (AMD EPYC).", "pydefect, finite-size charge corrections, 7 runs: 2 to 3 s each on 4 vCPUs (AMD EPYC), summing to 16 s.", "Its runs, timed or not, include those on the perfect crystal, and the semilocal search for the defect's structures."]}}